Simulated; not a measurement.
{"formula": "Mg8Ni2In", "space_group": "C2/m", "property": "plasma frequency and Fermi velocity", "method": {"name": "r²SCAN", "program": "The DFT code and BoltzTraP2 26.3.1", "known_error": "In our tests on 28 metals, its plasma frequencies missed the measured ones by 13% in the median and were mostly too high, most of all in the magnets Fe and FeSn, at 1.7 and 2.6 times the measured."}, "notes": ["BoltzTraP2 interpolated the bands from 2010 irreducible k-points. The sums over the Fermi surface are at 300 K, without spin–orbit coupling. The plasma frequency is Drude's, unscreened. All electrons are taken to have one mean free path λ, which isn't calculated. Correlations that make electrons heavier are left out."], "values": {"plasma_frequency_eV": 4.9, "rms_fermi_velocity_1e5_m_per_s": 7.0, "resistivity_times_mean_free_path_1e-16_ohm_m2": 15.5, "lowest_plasma_frequency_eV": 4.39, "highest_plasma_frequency_eV": 5.39, "resistivity_times_mean_free_path_along_best_axis_1e-16_ohm_m2": 13.8, "resistivity_times_mean_free_path_along_worst_axis_1e-16_ohm_m2": 18.7}, "structure": {"cell": {"a": 7.942, "b": 11.804, "c": 4.855, "beta": 103.5}, "sites": [["Mg", "4g", 0, 0.2543, 0], ["Mg", "4i", 0.3892, 0, 0.2034], ["Mg", "8j", 0.1947, 0.134, 0.5765], ["Ni", "4h", 0, 0.3176, 0.5], ["In", "2a", 0, 0, 0]], "relaxed_in": "r²SCAN", "starting_structure": "a calculated one from the Alexandria database"}, "ground_state": {"method": "r²SCAN", "program": "dft", "energy_above_hull_meV_per_atom": 69, "magnetic_order": "none"}, "notes_on_the_results": {"notes": ["The plasma frequency is 5.39 eV at 18° from [10−1], 4.87 along b and 4.39 at 10° from [101], with a root mean square of 4.90. On their own k-mesh, these sums have 0.38 states per eV and atom at the Fermi level.", "The resistivity times λ is 13.8 × 10⁻¹⁶ Ω m² at 17° from [10−1], 14.9 along b and 18.7 at 10° from [101], with a harmonic mean of 15.5."]}, "run_times": {"this_property": ["r²SCAN single point with band energies, 8 runs (11 atoms, 200 k-points): from 11 s (bands at 320 k-points) to 33 s (bands at 1,005 k-points) on 16 vCPUs, summing to 2.2 min.", "BoltzTraP2, band interpolation and Boltzmann transport, 4 runs (11 atoms, 7 bands): from 9 s (103 irreducible k-points) to 31 s (2,010 irreducible k-points) on 4 vCPUs (AMD EPYC), summing to 64 s.", "Together these used 40 vCPU-minutes."]}}